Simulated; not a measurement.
{"formula": "TiC0.733N0.267", "space_group": "Fm-3m", "property": "random alloy", "of": {"alloy": "TiC1-xNx", "x": 0.267}, "method": {"name": "r²SCAN on a special quasirandom cell of 60 atoms, at 0 K and without the entropy of mixing", "program": "The DFT code, and icet 4.0 for the arrangement", "known_error": "We have no test on such alloys, and in our tests on six alloys of two metals, the mixing energy missed the measured or fitted one by 17 meV per atom on average, and by 48 in Cu–Au."}, "notes": ["Neither end member was found to have moments, and the cell was calculated without spin.", "The distances are means over each shared site's 6 nearest atoms.", "The formation energy is relative to ω-Ti (lower in r²SCAN than its usual form), graphite and N₂ molecules.", "Our list of phases has no other structure of this formula, so none was compared."], "values": {"mixing_energy_meV_per_atom": -34.6, "interaction_parameter_eV_per_shared_site": -0.354, "formation_energy_eV_per_atom": -1.271, "density_g_per_cm3": 5.04, "volume_Å3_per_atom": 9.95, "volume_above_vegards_law_percent": -0.1, "mean_nearest_neighbour_distances_Å": {"Ti–C": 2.15, "Ti–N": 2.16}}, "structure": {"cell": {"a": 4.301}, "sites": [["Ti", "4a", 0, 0, 0], [{"C": 0.733, "N": 0.267}, "4b", 0.5, 0.5, 0.5]], "relaxed_in": "r²SCAN", "starting_structure": "one between the relaxed TiC and TiN, both begun in the structure of TiC, which is a measured one from the Crystallography Open Database"}, "ground_state": {"method": "r²SCAN", "program": "dft", "energy_above_hull_meV_per_atom": 1}, "notes_on_the_results": {"notes": ["Among measured and predicted phases the hull is of Ti3C2N (Immm) and Ti5C4N (Immm), and lies 36 meV per atom below the end members in this structure, from which the mixing energy is taken.", "The mixing energy takes the end members on the cell's own k-points, and would be −34.8 meV per atom with them on their usual meshes. In our tests on small cells of metals, the k-points left errors of up to 4 meV per atom in the mixing energy.", "The structure is the supercell's average, in TiC's symmetry, and the atoms lie up to 0.03 Å from its sites. A learned potential took the relaxation's first steps, and DFT finished it."]}, "run_times": {"this_property": ["r²SCAN single point, 10 runs (2 atoms): from 1 s (14×14×14 k-mesh, light settings) to 16 s (5,400 k-points) on 4 vCPUs, summing to 57 s.", "r²SCAN single point (60 atoms, 180 k-points): 6.5 min on 16 vCPUs (Intel Xeon).", "r²SCAN relaxation, 4 runs (2 atoms): from 4 s (16×16×16 k-mesh, 4 steps) to 8 s (17×17×17 k-mesh, 4 steps) on 4 vCPUs, summing to 24 s.", "r²SCAN relaxation (60 atoms, 80 k-points, 5 steps): 7.7 min on 16 vCPUs (AMD EPYC).", "r²SCAN single point with band energies, 2 runs (2 atoms, 13×13×13 k-mesh): 2 s (bands at 298 k-points) and 2 s (bands at 332 k-points) on 4 vCPUs (Intel Xeon).", "The learned potential PET-MAD, first guess at the structure, which DFT may not use (2 atoms): 9 s on 4 vCPUs (Intel Xeon).", "The learned potential PET-MAD, relaxations of the shaken end members, with the choice of their supercell (60 atoms): 44 s on 4 vCPUs (AMD EPYC).", "icet and the learned potential PET-MAD, search for a special quasirandom structure, and its relaxation to start DFT from (60 atoms): 30 s on 4 vCPUs (AMD EPYC).", "Together these used 4.0 vCPU-hours.", "Its runs, timed or not, include those on its pure end members."]}}